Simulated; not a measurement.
{"formula": "La5NiAg4", "space_group": "P4/mmm", "property": "plasma frequency and Fermi velocity", "method": {"name": "r²SCAN", "program": "The DFT code and BoltzTraP2 26.3.1", "known_error": "In our tests on 28 metals, its plasma frequencies missed the measured ones by 13% in the median and were mostly too high, most of all in the magnets Fe and FeSn, at 1.7 and 2.6 times the measured."}, "notes": ["BoltzTraP2 interpolated the bands from 546 irreducible k-points. The sums over the Fermi surface are at 300 K, without spin–orbit coupling. The plasma frequency is Drude's, unscreened. All electrons are taken to have one mean free path λ, which isn't calculated. Correlations that make electrons heavier are left out."], "structure": {"cell": {"a": 3.711, "c": 19.245}, "sites": [["La", "1a", 0, 0, 0], ["La", "2g", 0, 0, 0.206], ["La", "2g", 0, 0, 0.4147], ["Ni", "1d", 0.5, 0.5, 0.5], ["Ag", "2h", 0.5, 0.5, 0.103], ["Ag", "2h", 0.5, 0.5, 0.3079]], "relaxed_in": "r²SCAN", "starting_structure": "a calculated one from the Alexandria database"}, "values": {"plasma_frequency_eV": 4.33, "rms_fermi_velocity_1e5_m_per_s": 4.67, "resistivity_times_mean_free_path_1e-16_ohm_m2": 13.1, "lowest_plasma_frequency_eV": 3.82, "highest_plasma_frequency_eV": 4.56, "resistivity_times_mean_free_path_along_best_axis_1e-16_ohm_m2": 11.7, "resistivity_times_mean_free_path_along_worst_axis_1e-16_ohm_m2": 17.3}, "ground_state": {"method": "r²SCAN", "program": "dft", "energy_above_hull_meV_per_atom": 33, "magnetic_order": "none"}, "notes_on_the_results": {"notes": ["The plasma frequency is 4.56 eV in the ab plane and 3.82 along c, with a root mean square of 4.33. On their own k-mesh, these sums have 0.87 states per eV and atom at the Fermi level.", "The resistivity times λ is 11.7 × 10⁻¹⁶ Ω m² in the ab plane and 17.3 along c, with a harmonic mean of 13.1."]}, "run_times": {"this_property": ["r²SCAN single point with band energies (10 atoms, 162 k-points, bands at 45 k-points): 49 s on 4 vCPUs (Intel Xeon).", "r²SCAN single point with band energies, 6 runs (10 atoms, 162 k-points): from 10 s (bands at 100 k-points) to 51 s (bands at 320 k-points) on 16 vCPUs, summing to 3.6 min.", "BoltzTraP2, band interpolation and Boltzmann transport, 4 runs (10 atoms, 9 bands): from 6 s (45 irreducible k-points) to 8 s (546 irreducible k-points) on 4 vCPUs (AMD EPYC), summing to 28 s.", "Together these used 64 vCPU-minutes."]}}